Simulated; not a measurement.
{"formula": "RbC8", "space_group": "Fddd", "property": "relaxed structure and ground state", "method": {"name": "vdW-DF-cx", "program": "VASP 6.6.1", "in_general": "The crystal is relaxed with density functional theory in VASP, a plane-wave PAW code, using vdW-DF-cx, a nonlocal van der Waals functional, with spin. DFT starts from a learned potential's guess (PET-MAD or PET-OMat) where that lies near the starting structure, and from the starting structure too where the guess goes far. A few collinear magnetic orders are tried wherever a moment survives, and the relaxation keeps the starting symmetry unless such an order lowers it. All this is at 0 K, for perfectly ordered crystals, without zero-point energy, spin–orbit coupling or a Hubbard U. VASP gives the energies, forces and stresses, and our own optimiser moves the atoms and the cell, with the stress corrected for the finite cutoff."}, "values": {"volume_Å3_per_atom": 13.21, "density_g_per_cm3": 2.54, "formation_energy_eV_per_atom": -0.049, "band_gap_eV": 0.0, "magnetic_order": "none"}, "structure": {"origin_choice": 2, "cell": {"a": 4.97, "b": 8.608, "c": 22.229}, "sites": [["Rb", "8a", 0.125, 0.125, 0.125], ["C", "32h", 0.125, 0.2917, 0], ["C", "32h", 0.125, 0.2917, 0.5013]], "relaxed_in": "vdW-DF-cx", "starting_structure": "a calculated one from the Alexandria database", "before_relaxation": {"space_group": "Fddd", "origin_choice": 2, "cell": {"a": 4.96, "b": 8.593, "c": 22.802}, "sites": [["Rb", "8a", 0.125, 0.125, 0.125], ["C", "32h", 0.125, 0.2916, 0], ["C", "32h", 0.1249, 0.2917, 0.501]]}}, "notes_on_the_results": {"notes": ["Relaxed RbC₈: space group Fddd, 18 atoms in the primitive cell, 13.21 Å³ per atom, 2.54 g/cm³", "Neighbours: Rb has 12 C (8 at 3.13 and 4 at 3.15 Å). C1 has 3 C at 1.43 Å and 2 Rb at 3.13 Å. C2 has 3 C (2 at 1.43 and 1 at 1.44 Å) and 1 Rb at 3.15 Å.", "Formation energy: −0.049 eV per atom, from bcc Rb (space group Im-3m) and graphite (space group P6_3/mmc).", "Magnetism: no moments survive from a start with parallel spins.", "Band gap (vdW-DF-cx): none, so it is a metal. The density of states at the Fermi level, averaged over about 0.1 eV, is 0.21 per eV per atom."]}, "run_times": {"this_calculation": ["The learned potential PET-MAD, first guess at the structure, which DFT may not use (18 atoms): 13 s on 4 vCPUs (AMD EPYC).", "VASP, vdW-DF-cx single point, 2 runs (18 atoms): 2.7 min (30 k-points, spin-polarised, light settings) and 4.2 min (225 k-points) on 32 vCPUs (AMD EPYC).", "The learned potential PET-OMat, finite-difference Hessian to precondition DFT's relaxation, 2 runs (18 atoms): 11 s each on 4 vCPUs (AMD EPYC).", "VASP, vdW-DF-cx relaxation, 2 runs (18 atoms, 4 steps): 3.4 min (96 k-points) and 6.5 min (225 k-points) on 32 vCPUs (AMD EPYC).", "VASP, vdW-DF-cx single point with band energies (18 atoms, 225 k-points, bands at 110 k-points): 5.2 min on 32 vCPUs (AMD EPYC).", "Together these used 12 vCPU-hours."]}}